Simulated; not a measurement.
{"material": "amorphous W₆₁Al₂₆Ti₁₃", "family": "amorphous metals", "design": {"base": "W", "second": "Al", "second_percent": 26, "third": "Ti", "third_percent": 13, "fourth": null, "fourth_percent": 0}, "nominal_atomic_percent": {"Al": 26.0, "Ti": 13.0, "W": 61.0}, "method": "One cell of this glass, which learned potentials quenched from the melt and DFT then relaxed. One cell's values scatter about the glass's. So fast a quench leaves more disorder than a real glass has, and the composition may really crystallise or unmix. VASP then calculated the cells in r²SCAN at one k-point, without spin. A cell counts as relaxed if no force is over 0.15 eV/Å. For the moduli, our DFT code relaxed the atoms of this cell further, to a tolerance of 0.01 eV/Å, in r²SCAN at one k-point, at VASP's volume and with spin treated as in VASP. No atom moved by more than 0.02 Å. Our DFT code then relaxed the atoms again under each of six strains, at ±1%. A cell gives no moduli if an atom then moves by over 0.15 Å. One k-point is coarse for a metal, so a finer mesh could move the moduli either way. The moduli are Voigt's averages, an upper bound. Neighbours are counted within the mean of their solid-angle shells, and their means are over the atoms. The mean bond length averages each kind of bond's median. The formation energy is from the elements' crystals and molecules, whose runs had their own cutoff and k-meshes, with no correction.", "check_against_measurements": {"summary": "Against measurements on amorphous metals, this method's mean error, and its root-mean-square error in a change, were: density 3% high and 9% (31 cases); Young's modulus 9% low and 17% (58 cases, and 2 with no value). Over amorphous materials of all sorts, they were 1% high and 2% for 50 bond lengths, and 1% high and 13% for 53 coordination numbers. No formation energy or thermal conductivity was compared. Magnetisations were compared almost only for alloys rich in Fe, Co and Ni. The spins start parallel, so a dilute alloy can keep a moment here and really be no ferromagnet, as Co₄₅Y₅₅ did, with 0.12 T. Moduli for which DFT relaxed the atoms under strain, as here, weren't compared with measurements. In those that were, a learned potential proposed how the atoms shift, which relaxes them less fully, and so gives stiffer values. So this record's method is probably further below measured moduli, on average, than that comparison shows.", "properties": {"density": {"bar": "missed, with an error in a change of 9%, against a bar of 5.5% and 80% for predicting no change", "least_change_taken_as_resolved": "10%"}, "Young's modulus": {"bar": "unchecked", "least_change_taken_as_resolved": "22%"}}}, "atoms_in_the_cell": {"Al": 26, "Ti": 13, "W": 61}, "density_g_per_cm3": 12.994, "youngs_modulus_gpa": 167.316, "mean_coordination": 12.68, "mean_bond_length_angstrom": 2.857, "formation_energy_ev_per_atom": 0.14, "bulk_modulus_gpa": 203.15, "shear_modulus_gpa": 61.39, "failures": [], "structure_from_the_learned_potential": {"cubic_cell_side_angstrom": 11.705, "positions_angstrom": {"Al": [[10.653, 4.067, 1.807], [11.64, 8.47, 1.014], [4.014, 5.388, 10.941], [8.104, 0.055, 1.91], [0.592, 10.152, 8.531], [7.402, 10.276, 5.745], [9.06, 4.405, 10.044], [3.139, 9.72, 7.733], [3.52, 2.249, 7.604], [8.562, 2.397, 0.325], [10.037, 9.315, 5.041], [6.489, 6.123, 10.58], [4.171, 3.082, 3.637], [7.684, 1.145, 6.753], [11.455, 0.76, 9.262], [1.437, 11.217, 2.284], [5.528, 8.135, 4.994], [6.733, 3.957, 3.522], [11.443, 5.578, 9.29], [1.636, 7.589, 8.447], [10.867, 1.653, 5.619], [7.526, 3.736, 8.018], [1.902, 4.752, 4.123], [3.033, 5.918, 1.709], [3.231, 10.82, 0.381], [7.266, 11.037, 8.501]], "Ti": [[10.176, 0.377, 11.664], [6.284, 3.351, 10.816], [5.709, 2.93, 6.076], [8.198, 4.978, 1.045], [5.813, 1.6, 8.914], [4.63, 5.697, 3.986], [10.022, 11.205, 7.107], [3.043, 10.007, 4.753], [4.978, 11.551, 6.891], [2.522, 8.617, 1.716], [5.554, 10.695, 3.615], [5.666, 5.4, 1.345], [1.361, 4.46, 11.54]], "W": [[7.79, 9.352, 3.166], [11.313, 8.277, 10.173], [3.645, 7.141, 6.684], [8.48, 8.764, 7.716], [9.103, 9.582, 0.342], [2.384, 9.179, 10.382], [6.252, 2.044, 1.65], [5.052, 4.641, 8.379], [5.999, 10.27, 0.937], [0.576, 8.806, 3.492], [11.086, 2.896, 11.042], [6.466, 1.302, 4.228], [9.68, 7.62, 2.668], [2.712, 0.244, 9.437], [3.862, 3.329, 0.994], [8.243, 7.536, 5.459], [8.983, 7.165, 9.851], [6.942, 8.886, 10.187], [1.52, 1.606, 4.064], [3.918, 0.811, 2.319], [5.75, 9.015, 7.432], [9.661, 10.358, 9.593], [10.448, 3.265, 7.787], [6.729, 5.386, 5.824], [8.893, 2.495, 3.084], [1.348, 3.074, 6.315], [11.085, 1.353, 2.411], [4.29, 7.491, 9.219], [0.447, 6.203, 2.324], [8.597, 3.253, 5.54], [0.124, 11.185, 4.658], [0.497, 10.66, 11.32], [1.582, 1.458, 11.671], [1.734, 6.872, 11.107], [3.587, 4.58, 6.098], [9.114, 5.233, 3.916], [4.872, 10.438, 9.781], [7.393, 7.662, 0.838], [1.084, 8.947, 6.126], [4.624, 7.993, 0.011], [10.423, 10.414, 2.463], [2.579, 7.271, 4.289], [3.542, 2.927, 10.127], [0.93, 5.732, 6.683], [7.353, 0.156, 11.013], [2.492, 5.09, 8.779], [10.85, 7.899, 7.527], [1.1, 2.927, 8.985], [4.73, 0.978, 11.375], [6.827, 6.662, 8.053], [4.99, 8.111, 2.516], [11.155, 6.78, 4.889], [10.432, 6.275, 0.189], [1.467, 3.161, 2.022], [11.177, 4.016, 4.676], [7.054, 6.62, 3.279], [9.469, 5.607, 7.026], [3.726, 1.008, 5.167], [8.804, 1.575, 9.343], [1.596, 0.324, 6.838], [9.031, 0.157, 4.432]]}}, "structure_relaxed_by_dft": {"cubic_cell_side_angstrom": 11.702, "positions_angstrom": {"Al": [[10.654, 4.064, 1.847], [11.552, 8.488, 1.026], [4.011, 5.392, 10.936], [8.06, 0.052, 1.9], [0.582, 10.137, 8.551], [7.379, 10.297, 5.707], [9.064, 4.368, 10.037], [3.124, 9.751, 7.711], [3.534, 2.247, 7.613], [8.552, 2.384, 0.266], [10.018, 9.343, 5.064], [6.522, 6.073, 10.53], [4.221, 3.065, 3.675], [7.694, 1.114, 6.712], [11.44, 0.737, 9.304], [1.449, 11.214, 2.316], [5.523, 8.105, 5.013], [6.759, 3.975, 3.516], [11.442, 5.517, 9.276], [1.617, 7.589, 8.471], [10.902, 1.662, 5.662], [7.555, 3.712, 7.983], [1.916, 4.733, 4.117], [3.027, 5.913, 1.705], [3.282, 10.801, 0.432], [7.28, 11.046, 8.472]], "Ti": [[10.181, 0.371, 11.702], [6.276, 3.373, 10.802], [5.713, 2.863, 6.084], [8.209, 4.923, 1.023], [5.879, 1.619, 8.917], [4.627, 5.693, 3.96], [10.037, 11.219, 7.105], [3.003, 9.967, 4.756], [4.982, 11.572, 6.878], [2.471, 8.585, 1.706], [5.42, 10.655, 3.673], [5.68, 5.416, 1.323], [1.365, 4.497, 11.505]], "W": [[7.721, 9.375, 3.177], [11.305, 8.272, 10.172], [3.529, 7.171, 6.65], [8.449, 8.785, 7.664], [9.051, 9.568, 0.34], [2.425, 9.195, 10.38], [6.274, 2.196, 1.594], [5.075, 4.615, 8.404], [6.013, 10.18, 0.938], [0.538, 8.784, 3.484], [11.09, 2.907, 11.078], [6.544, 1.255, 4.107], [9.628, 7.65, 2.661], [2.713, 0.234, 9.49], [3.834, 3.32, 1.022], [8.268, 7.511, 5.439], [8.987, 7.099, 9.812], [6.954, 8.868, 10.123], [1.524, 1.678, 4.086], [3.927, 0.813, 2.335], [5.729, 9.043, 7.417], [9.62, 10.329, 9.618], [10.476, 3.235, 7.81], [6.769, 5.329, 5.822], [8.867, 2.47, 3.033], [1.388, 3.14, 6.342], [11.104, 1.334, 2.376], [4.301, 7.492, 9.167], [0.442, 6.223, 2.3], [8.608, 3.206, 5.499], [0.143, 11.199, 4.665], [0.513, 10.618, 11.328], [1.542, 1.481, 11.666], [1.705, 6.911, 11.143], [3.637, 4.589, 6.099], [9.126, 5.237, 3.913], [4.886, 10.415, 9.765], [7.404, 7.618, 0.803], [1.041, 8.965, 6.126], [4.668, 7.99, 11.683], [10.382, 10.454, 2.482], [2.539, 7.28, 4.218], [3.564, 2.905, 10.142], [0.897, 5.763, 6.693], [7.341, 0.099, 11.006], [2.511, 5.064, 8.762], [10.829, 7.912, 7.545], [1.134, 2.891, 9.041], [4.799, 0.975, 11.439], [6.816, 6.689, 8.002], [4.957, 8.077, 2.521], [11.099, 6.784, 4.868], [10.396, 6.273, 0.148], [1.455, 3.178, 2.021], [11.168, 4.071, 4.782], [7.044, 6.641, 3.268], [9.493, 5.584, 7.042], [3.659, 0.998, 5.181], [8.821, 1.557, 9.323], [1.541, 0.365, 6.891], [9.085, 0.189, 4.418]]}}, "run_times": ["tight r²SCAN relaxation in our DFT code, 5 runs (100 atoms): 26 to 83 s each on 16 vCPUs (AMD EPYC).", "r²SCAN relaxations in our DFT code at a strain of each sign, 18 runs (100 atoms): 48 to 294 s each on 16 vCPUs (AMD EPYC)."]}